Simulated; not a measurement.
{"formula": "ZnSe", "space_group": "F-43m", "property": "the elastic constants, and the bulk, shear and Young's moduli", "method": {"name": "small strains, starting from the crystal as relaxed in r²SCAN", "program": "our DFT code", "run_in": "r²SCAN", "as_run": ["Our DFT code strained the relaxed crystal, in r²SCAN."], "in_general": "The cell is strained slightly along each independent direction, its atoms are relaxed, and the elastic constants are read from the stresses, in the ground state's own method and magnetic order. The moduli are Hill's means for a dense polycrystal at 0 K. They say how a perfect crystal gives at first, and nothing of when it yields or breaks. Our DFT code, VASP or ABINIT gives the forces and stresses, and our own scripts fit the constants to them. Outside our DFT code they also relax the atoms, and they correct VASP's stress for its cutoff."}, "notes": ["Our DFT code strained the relaxed crystal, in r²SCAN."], "values": {"bulk_modulus_in_GPa": 65, "shear_modulus_in_GPa": 30, "Young's_modulus_in_GPa": 78}, "structure": {"cell": {"a": 5.666}, "sites": [["Zn", "4a", 0, 0, 0], ["Se", "4c", 0.25, 0.25, 0.25]], "relaxed_in": "r²SCAN", "starting_structure": "a measured one from the Crystallography Open Database"}, "notes_on_the_results": {"notes": ["Elastic constants in GPa (atoms relaxed under strains of about 1%): C₁₁ = 90.1, C₁₂ = 52.7, C₄₄ = 41.4.", "A polycrystal, by Hill's mean: bulk modulus 65.2 GPa, shear modulus 30.1 GPa, Young's modulus 78.2 GPa, Poisson's ratio 0.30."]}, "run_times": {"this_calculation": ["Our DFT code, r²SCAN relaxation in a fixed cell for the elastic constants, 2 runs (2 atoms, 7×7×7 k-mesh, 3 steps): 6 to 12 s each on 4 vCPUs (Intel Xeon)."]}}